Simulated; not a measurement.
{"formula": "HgCdS2", "space_group": "Pmn2_1", "property": "dielectric response", "method": {"name": "r²SCAN perturbation theory for the field, and r²SCAN+rVV10 finite displacements for the vibrations, at 0 K", "program": "dft", "known_error": "In our tests against measurements, in r²SCAN, electronic permittivities of main-group and closed-shell compounds were typically 4% too high (65 crystals), and static ones under 20 were 4% off (85, mostly measured at room temperature)."}, "notes": ["In our tests on crystals that have gaps under 1.5 eV and no Pb or Bi, the electronic permittivity was up to 40% off.", "The indices and the reflectance, at normal incidence, hold well below the gap and above the vibrations, and the polarisability is by Clausius and Mossotti's relation. A single permittivity is a mean over directions, and the single index and the reflectance follow from the mean electronic permittivity. The principal indices are listed lowest first, and the birefringence is their spread.", "Tensors have x along a and y in the plane of a and b, and a Born tensor is that of the atom at its site's listed position, with a row for each direction of the field. An element's sites are numbered in the structure's order.", "The listed frequencies are harmonic, at Γ and transverse, with each degenerate set given once. Stability away from Γ wasn't calculated.", "The static permittivity is for a cell that keeps its shape, so it leaves out any part from a piezoelectric strain.", "The values leave out spin–orbit coupling.", "The remaining notes are on the crystal's structure and ground state.", "Without spin–orbit coupling, a narrow gap in r²SCAN+rVV10 of a compound of Sb, Te, Hg or Tl can be too wide as well as too narrow."], "caution": "Some of these results are doubtful; see the notes after them.", "values": {"static_permittivity": 13.4, "electronic_permittivity": 7.1, "ionic_permittivity": 6.28, "refractive_index": 2.66, "principal_refractive_indices": [2.644, 2.661, 2.69], "birefringence": 0.046, "reflectance_below_the_gap": 0.206, "electronic_polarisability_Å3_per_formula_unit": 16.2, "static_permittivity_tensor": [[13.6, 0, 0], [0, 12.4, 0], [0, 0, 14.1]], "electronic_permittivity_tensor": [[7.24, 0, 0], [0, 6.99, 0], [0, 0, 7.08]], "born_charges_e": [{"site": "Hg", "mean": 2.66, "tensor": [[2.71, 0, 0], [0, 2.52, 0.11], [0, -0.16, 2.75]]}, {"site": "Cd", "mean": 2.22, "tensor": [[2.14, 0, 0], [0, 2.28, 0.13], [0, -0.15, 2.24]]}, {"site": "S1", "mean": -2.54, "tensor": [[-2.65, 0, 0], [0, -2.33, -0.05], [0, -0.06, -2.62]]}, {"site": "S2", "mean": -2.34, "tensor": [[-2.2, 0, 0], [0, -2.46, -0.07], [0, -0.05, -2.37]]}], "infrared_active_frequencies_cm-1": [26, 27, 44, 44, 103, 107, 127, 194, 198, 209, 230, 251, 254, 272, 284, 295, 297], "permittivity_that_each_adds": [0.4, 0.04, 0.38, 0.13, 0.07, 0.0, 0.03, 1.77, 1.54, 1.57, 0.03, 0.19, 0.11, 0.01, 0.01, 0.0, 0.0], "other_optical_frequencies_cm-1": [20, 43, 230, 272], "highest_polar_longitudinal_frequency_cm-1": 297}, "structure": {"cell": {"a": 4.162, "b": 7.18, "c": 6.78}, "sites": [["Hg", "2a", 0, 0.0849, 0], ["Cd", "2a", 0, 0.4174, 0.4981], ["S", "2a", 0, 0.0846, 0.6222], ["S", "2a", 0, 0.4207, 0.1242]], "relaxed_in": "r²SCAN+rVV10", "starting_structure": "a calculated one from the Alexandria database"}, "ground_state": {"method": "r²SCAN+rVV10", "program": "dft", "energy_above_hull_meV_per_atom": 25, "magnetic_order": "none"}, "notes_on_the_results": {"notes": ["The least direct gap is only 0.62 eV in r²SCAN, whose gaps are usually too narrow, so the electronic permittivity and the figures that follow from it may be too large. In our tests r²SCAN's ε∞ was 7% above measurement in GaAs, but 29% in Cu₂O, whose band edge has d states.", "Of the 6.28 that the ions add to the mean permittivity, 1.77 comes from the vibration at 194 cm⁻¹ (kinetic energy 85% S), 1.57 from that at 209 cm⁻¹ (79% S and 18% Cd) and 1.54 from that at 198 cm⁻¹ (87% S). The lowest vibration that adds 0.1 or more is at 26 cm⁻¹ (49% Cd, 37% Hg and 14% S), and adds 0.40. The polar vibrations' mean frequency, weighted by what each adds and taken over inverse squares, is 78 cm⁻¹.", "The lowest optical vibration's kinetic energy is 93% Hg, and the highest one's 97% S.", "The lowest vibration at Γ, at 20 cm⁻¹, is too near zero to tell whether the crystal would distort."]}, "run_times": {"this_property": ["r²SCAN+rVV10 finite-difference Γ-point phonons with their ground state (8 atoms, 180 k-points): 73 s on 16 vCPUs (AMD EPYC).", "r²SCAN DFPT permittivity and Born charges with their ground state (8 atoms, 180 k-points, further k-points of its own for the field's response): 51 s on 16 vCPUs (AMD EPYC).", "Together these used 33 vCPU-minutes."]}}